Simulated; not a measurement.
{"material": "Y₃Si₅ on InGaAs₂(001)", "family": "semiconductors under one contact", "design": {"semiconductor": "InGaAs2", "face": "(001)", "contact": "Y3Si5"}, "name": "Y₃Si₅ on InGaAs₂(001)", "semiconductor": "InGaAs2", "semiconductor_face": "(001)", "contact": "Y3Si5", "contact_structure": "AlB₂ type with ordered vacancies", "contact_space_group": "P-62m", "spin": "none, so any magnetic order is left out", "terminating_element": null, "segregated_element": null, "method": "Periodic cells of alternating semiconductor and contact, each with two interfaces and its own orientation of the contact, which takes the strain. The learned potential PET-MAD chose each cell's endings and arrangement. Our DFT code then relaxed all but the semiconductor's middle in r²SCAN (PAW, 480 eV). A barrier joins r²SCAN's Fermi level to the bulk's HSE06 band edges through the electrostatic potential in that middle, with spin–orbit coupling in the valence edge. It and the interface energy are means of the cell's two interfaces. The interface energy is against the bulk semiconductor and the strained contact, whose strain energy is the learned potential's, at the chemical potentials given, which are in the middle of any range that is left free, and against the pure element for any added atoms. That with no reservoir has each cell at the potentials that favour it least, of those that the two crystals allow with the difference between the two mixed elements held as given. A relaxation has settled once its forces are under 0.12 eV/Å and the next step promises under 0.03 eV, or once they are under 0.35 eV/Å and two steps have gained under 0.03 eV.", "check_against_measurements": {"summary": "The calculated electron barriers were compared with 84 published values, for cleanly laid metals and a few silicides on 16 semiconductors, and their difference between two semiconductors under one contact was 0.42 eV off (root mean square), or 0.38 eV without two partly finished cases. Diamond, SiC, GaN and ZnO were then set aside, as their barriers had been 0.6 to 1.2 eV off in separate checks of changing the contact, and on the other eleven it was 0.30 eV off, against 0.58 eV for predicting none, with barriers that were 0.16 eV too low on average, and nearly 0.4 eV on ZnS, ZnTe and CdTe. The difference between two contacts on one III–V crystal was worse than predicting none, and so was that between two nitrides or other such compounds on Si or Ge. On Ge, counting a later comparison, six of the seven contacts that were calculated under 0.35 eV measure 0.49 to 0.60. The ordered alloys, InAs, GaSb, AlSb, AlP, BP, BAs, BeTe, CdSe, the polar faces of CdS, compound contacts on any of these but Si and Ge, hole barriers, interface energies and the effect of changing the face are unchecked.", "properties": {"electron barrier": {"bar": "missed, with an error in a change of 0.42 eV, against a bar of 0.40 and 1.50 for predicting no change, once two partly finished cases are counted", "least_change_taken_as_resolved": "0.45 eV"}}, "failed": {"a barrier's change between two contacts on one III–V crystal": "an error in a change of 0.22 eV, against a bar of 0.40 and 0.17 for predicting no change", "a barrier's change between two nitrides or other such compounds on Si or Ge": "an error in a change of 0.36 eV, against a bar of 0.40 and 0.26 for predicting no change"}}, "notes": ["arsenic's chemical potential is against its layers as r²SCAN relaxed them, which lie much further apart than in grey arsenic", "every interface is clean and at 0 K; the search lets the outer 3 to 4 Å of each crystal mix, which for a reactive metal can take up most or all of the contact, as that may be only 11 Å thick", "the search is short and can miss the lowest arrangement, and the barriers have no image lowering or band bending", "the k-mesh is shifted to leave out the zone's centre, so states at a band's very edge aren't sampled; a negative barrier means that the Fermi level lies in the band, and its size is rough", "VASP supplied the band edges' small steps from the k-mesh to the true extrema, and the spin–orbit shift", "the two mixed elements' chemical potentials differ as the energies of formation of InAs and GaAs do, or as nearly as the contact allows", "InGaAs₂ is an ordered crystal, which stands for the alloy with equal parts"], "caution": "Some of these results are doubtful; see the notes after them.", "electron_barrier_eV": -0.36, "hole_barrier_eV": 0.88, "hse06_band_gap_eV": 0.52, "interface_energy_J_per_m2": 0.0, "interface_energy_with_no_reservoir_J_per_m2": 0.65, "values_are": "means over the cells", "cells_without_a_result": 0, "barrier_standard_error_eV": 0.47, "barrier_standard_error_is": "from the difference between a cell's two interfaces", "chemical_potentials_against_the_elements_eV": {"In": -0.36, "Ga": -0.49, "As": -0.36, "Y": -0.96, "Si": -0.58}, "cells": [{"contact_face": "(10-10)", "contact_strains_percent": [-0.2, -6.2], "area_angstrom2": 103.5, "formula": "As54Ga24In24Si56Y40", "electron_barrier_eV": -0.36, "hole_barrier_eV": 0.88, "interface_energy_J_per_m2": 0.0, "rough_electron_barriers_at_the_semiconductors_upper_and_lower_faces_from_the_field_in_its_middle_eV": [-0.83, 0.11], "k_mesh": [4, 2, 1], "largest_force_eV_per_angstrom": 0.108, "relaxation_settled": true, "thickest_mixed_layer_angstrom": 1.8, "contact_atoms": 96, "contact_atoms_over_3.6_angstrom_from_the_semiconductors": 72, "structure_from_the_learned_potential": {"lattice_angstrom": [[8.308, 0.0, 0.0], [0.0, 12.462, 0.0], [-0.021, 3.761, 43.656]], "species": ["Si", "Si", "Si", "Si", "Y", "Si", "Y", "Si", "Si", "Si", "Y", "Y", "Si", "Si", "Si", "Si", "Si", "Y", "Y", "Y", "Y", "As", "As", "Si", "As", "As", "Y", "Y", "As", "As", "In", "In", "In", "In", "In", "As", "As", "As", "As", "As", "As", "In", "Ga", "Ga", "Ga", "Ga", "Ga", "Ga", "As", "As", "As", "As", "As", "As", "In", "In", "In", "In", "In", "In", "As", "As", "As", "As", "As", "As", "Ga", "Ga", "Ga", "Ga", "Ga", "Ga", "As", "As", "As", "As", "As", "As", "In", "In", "In", "In", "In", "In", "As", "As", "As", "As", "As", "As", "Ga", "Ga", "Ga", "Ga", "Ga", "Ga", "As", "As", "As", "As", "As", "As", "In", "In", "In", "In", "In", "In", "As", "As", "As", "As", "As", "As", "Ga", "Ga", "Ga", "Ga", "Ga", "Ga", "Y", "As", "As", "As", "As", "Y", "As", "As", "Si", "Y", "Y", "Si", "Y", "Y", "Si", "Si", "Si", "Si", "Si", "Si", "Si", "Si", "Y", "Y", "Y", "Y", "Y", "Y", "Y", "Y", "Si", "Si", "Si", "Si", "Si", "Si", "Si", "Si", "Y", "Y", "Y", "Y", "Si", "Si", "Si", "Si", "Si", "Si", "Si", "Si", "Si", "Si", "Si", "Si", "Y", "Y", "Y", "Y", "Y", "Y", "Y", "Y", "Si", "Si", "Si", "Si", "Si", "Si", "Si", "Si", "Y", "Y", "Y", "Y", "Si", "Si", "Si", "Si"], "cartesian_positions_angstrom": [[6.235, 7.174, -17.932], [6.231, 0.158, -16.398], [2.078, 0.311, -16.672], [2.077, 6.403, -16.126], [8.336, 8.357, -16.221], [2.078, 4.147, -16.103], [4.128, 8.357, -16.222], [6.234, 4.184, -16.155], [2.077, 10.444, -16.121], [6.231, 10.321, -15.872], [0.007, 2.107, -15.949], [4.149, 2.108, -15.949], [6.23, 6.454, -15.679], [6.234, 0.915, -14.154], [2.081, 0.808, -14.224], [2.073, 3.135, -13.993], [6.226, 3.216, -14.06], [4.083, 5.38, -14.036], [0.068, 5.38, -14.034], [0.016, 11.238, -14.048], [4.141, 11.236, -14.047], [8.494, 8.318, -13.355], [3.981, 8.317, -13.358], [2.084, 8.365, -11.926], [6.235, 12.286, -12.038], [2.081, 12.528, -11.779], [8.205, 2.057, -12.077], [4.259, 2.056, -12.078], [6.244, 4.304, -11.976], [2.092, 4.167, -11.817], [6.236, 8.334, -12.005], [2.086, 10.32, -10.228], [6.239, 10.259, -10.033], [2.074, 6.407, -10.229], [6.227, 6.39, -10.047], [7.939, 2.08, -8.862], [4.529, 2.08, -8.86], [4.102, 6.198, -8.59], [8.355, 6.197, -8.591], [4.112, 10.43, -8.577], [0.057, 10.428, -8.578], [2.079, 1.965, -9.594], [-0.016, 0.099, -7.309], [8.298, 4.06, -7.318], [8.322, 8.312, -7.248], [4.182, 12.562, -7.306], [4.169, 4.06, -7.317], [4.146, 8.313, -7.248], [6.238, 0.01, -5.919], [6.234, 4.145, -5.93], [6.235, 8.307, -5.914], [2.082, 12.499, -5.95], [2.08, 4.119, -5.952], [2.08, 8.307, -5.897], [6.231, 10.385, -4.323], [6.231, 2.077, -4.323], [6.231, 6.231, -4.323], [2.077, 10.385, -4.323], [2.077, 2.077, -4.323], [2.077, 6.231, -4.323], [0.0, 10.385, -2.726], [8.308, 2.077, -2.726], [8.308, 6.231, -2.726], [4.154, 10.385, -2.726], [4.154, 2.077, -2.726], [4.154, 6.231, -2.726], [0.0, 0.0, -1.363], [8.308, 4.154, -1.363], [8.308, 8.308, -1.363], [4.154, 12.462, -1.363], [4.154, 4.154, -1.363], [4.154, 8.308, -1.363], [6.231, 0.0, 0.0], [6.231, 4.154, 0.0], [6.231, 8.308, 0.0], [2.077, 12.462, 0.0], [2.077, 4.154, 0.0], [2.077, 8.308, 0.0], [6.231, 10.385, 1.597], [6.231, 2.077, 1.597], [6.231, 6.231, 1.597], [2.077, 10.385, 1.597], [2.077, 2.077, 1.597], [2.077, 6.231, 1.597], [0.0, 10.385, 3.195], [8.308, 2.077, 3.195], [8.308, 6.231, 3.195], [4.154, 10.385, 3.195], [4.154, 2.077, 3.195], [4.154, 6.231, 3.195], [0.0, 0.0, 4.557], [8.308, 4.154, 4.557], [8.308, 8.308, 4.557], [4.154, 12.462, 4.557], [4.154, 4.154, 4.557], [4.154, 8.308, 4.557], [6.218, 0.066, 5.928], [6.228, 4.18, 5.945], [6.23, 8.258, 5.962], [2.091, 12.458, 5.917], [2.078, 4.134, 5.99], [2.08, 8.258, 5.975], [6.196, 10.41, 7.393], [2.143, 10.382, 7.459], [6.17, 2.134, 7.535], [2.135, 2.02, 7.539], [6.194, 6.203, 7.59], [2.079, 6.199, 7.595], [8.292, 1.877, 9.099], [8.276, 10.599, 9.088], [8.291, 6.214, 9.192], [4.141, 6.178, 9.227], [4.158, 2.004, 9.251], [4.223, 10.406, 9.213], [8.129, 8.526, 10.332], [0.163, 3.836, 10.432], [4.225, 8.241, 10.561], [4.092, 4.098, 10.583], [7.449, 0.094, 10.617], [4.969, 0.058, 10.599], [2.074, 11.052, 11.072], [1.958, 8.396, 11.895], [6.263, 3.837, 11.951], [6.295, 8.25, 11.998], [2.066, 4.184, 12.075], [0.087, 6.144, 12.162], [0.058, 12.116, 12.932], [4.099, 12.023, 12.933], [2.106, 0.663, 13.653], [4.132, 2.805, 13.822], [8.298, 2.724, 13.84], [6.146, 5.452, 13.837], [4.162, 9.093, 13.895], [8.252, 9.265, 13.923], [2.049, 4.057, 15.486], [2.073, 10.163, 15.64], [6.194, 10.231, 15.685], [6.222, 3.887, 15.681], [2.039, 7.823, 15.618], [6.204, 1.6, 15.685], [6.206, 7.908, 15.723], [2.065, 1.712, 15.767], [4.113, 12.175, 15.947], [0.003, 12.178, 15.962], [8.24, 5.946, 15.97], [4.16, 5.942, 15.983], [8.297, 9.062, 17.642], [8.27, 2.816, 17.654], [4.12, 9.057, 17.655], [4.153, 2.822, 17.656], [2.058, 11.072, 17.828], [2.049, 4.802, 17.783], [6.202, 11.083, 17.863], [6.207, 4.87, 17.82], [2.064, 0.929, 18.094], [2.051, 7.12, 17.988], [6.21, 0.925, 18.114], [6.21, 7.173, 18.091], [8.324, 12.03, 19.708], [8.294, 5.814, 19.709], [4.096, 12.032, 19.712], [4.12, 5.813, 19.711], [2.058, 9.56, 19.744], [2.058, 3.35, 19.713], [6.211, 9.541, 19.712], [6.213, 3.412, 19.729], [2.056, 0.908, 21.342], [2.056, 7.155, 21.33], [6.212, 1.048, 20.995], [6.209, 7.156, 21.335], [2.054, 11.054, 21.693], [2.054, 4.835, 21.651], [6.21, 11.175, 21.52], [6.208, 4.849, 21.664], [8.291, 2.837, 21.763], [8.28, 9.065, 21.775], [4.128, 2.837, 21.763], [4.138, 9.065, 21.779], [8.258, 12.153, 23.562], [8.304, 5.932, 23.497], [4.164, 12.153, 23.563], [4.116, 5.932, 23.498], [2.054, 1.731, 23.602], [2.055, 7.944, 23.639], [6.21, 1.704, 23.444], [6.21, 7.839, 23.68], [2.058, 4.047, 24.009], [2.059, 10.266, 24.004], [6.213, 4.008, 23.941], [6.211, 10.107, 23.593], [8.298, 2.721, 25.572], [8.312, 8.888, 25.626], [4.123, 2.718, 25.571], [4.111, 8.89, 25.628], [2.057, 0.337, 25.535], [2.058, 6.458, 25.587], [6.212, 0.746, 25.593], [6.213, 6.4, 25.617]]}, "structure_relaxed_in_r2scan": {"lattice_angstrom": [[8.308, 0.0, 0.0], [0.0, 12.462, 0.0], [-0.023, 3.766, 43.674]], "species": ["Si", "Si", "Si", "Si", "Y", "Si", "Y", "Si", "Si", "Si", "Y", "Y", "Si", "Si", "Si", "Si", "Si", "Y", "Y", "Y", "Y", "As", "As", "Si", "As", "As", "Y", "Y", "As", "As", "In", "In", "In", "In", "In", "As", "As", "As", "As", "As", "As", "In", "Ga", "Ga", "Ga", "Ga", "Ga", "Ga", "As", "As", "As", "As", "As", "As", "In", "In", "In", "In", "In", "In", "As", "As", "As", "As", "As", "As", "Ga", "Ga", "Ga", "Ga", "Ga", "Ga", "As", "As", "As", "As", "As", "As", "In", "In", "In", "In", "In", "In", "As", "As", "As", "As", "As", "As", "Ga", "Ga", "Ga", "Ga", "Ga", "Ga", "As", "As", "As", "As", "As", "As", "In", "In", "In", "In", "In", "In", "As", "As", "As", "As", "As", "As", "Ga", "Ga", "Ga", "Ga", "Ga", "Ga", "Y", "As", "As", "As", "As", "Y", "As", "As", "Si", "Y", "Y", "Si", "Y", "Y", "Si", "Si", "Si", "Si", "Si", "Si", "Si", "Si", "Y", "Y", "Y", "Y", "Y", "Y", "Y", "Y", "Si", "Si", "Si", "Si", "Si", "Si", "Si", "Si", "Y", "Y", "Y", "Y", "Si", "Si", "Si", "Si", "Si", "Si", "Si", "Si", "Si", "Si", "Si", "Si", "Y", "Y", "Y", "Y", "Y", "Y", "Y", "Y", "Si", "Si", "Si", "Si", "Si", "Si", "Si", "Si", "Y", "Y", "Y", "Y", "Si", "Si", "Si", "Si"], "cartesian_positions_angstrom": [[6.233, 7.191, -17.958], [6.235, 0.143, -16.378], [2.08, 0.344, -16.752], [2.079, 6.403, -16.202], [8.341, 8.36, -16.257], [2.08, 4.147, -16.13], [4.125, 8.361, -16.257], [6.235, 4.216, -16.151], [2.078, 10.48, -16.104], [6.233, 10.304, -15.877], [-0.01, 2.126, -15.946], [4.168, 2.125, -15.948], [6.232, 6.476, -15.664], [6.234, 0.92, -14.177], [2.08, 0.777, -14.259], [2.081, 3.14, -14.026], [6.233, 3.23, -14.079], [4.082, 5.362, -14.088], [0.074, 5.362, -14.088], [0.011, 11.239, -14.076], [4.148, 11.241, -14.079], [8.501, 8.307, -13.349], [3.966, 8.308, -13.35], [2.08, 8.351, -11.914], [6.233, 12.308, -12.061], [2.078, 12.538, -11.718], [8.217, 2.033, -12.178], [4.248, 2.033, -12.178], [6.231, 4.228, -11.956], [2.078, 4.136, -11.798], [6.233, 8.312, -12.002], [2.081, 10.33, -10.22], [6.235, 10.285, -10.089], [2.077, 6.377, -10.223], [6.232, 6.323, -10.108], [7.935, 2.087, -8.818], [4.528, 2.087, -8.818], [4.12, 6.191, -8.57], [8.343, 6.191, -8.57], [4.122, 10.428, -8.559], [0.038, 10.428, -8.56], [2.077, 1.962, -9.622], [-0.015, 0.108, -7.305], [8.298, 4.052, -7.307], [8.315, 8.308, -7.261], [4.174, 12.57, -7.304], [4.167, 4.052, -7.307], [4.151, 8.308, -7.261], [6.234, 0.007, -5.901], [6.232, 4.152, -5.905], [6.233, 8.308, -5.9], [2.079, 12.492, -5.927], [2.078, 4.126, -5.926], [2.079, 8.308, -5.893], [6.231, 10.385, -4.323], [6.231, 2.077, -4.323], [6.231, 6.231, -4.323], [2.077, 10.385, -4.323], [2.077, 2.077, -4.323], [2.077, 6.231, -4.323], [0.0, 10.385, -2.726], [8.308, 2.077, -2.726], [8.308, 6.231, -2.726], [4.154, 10.385, -2.726], [4.154, 2.077, -2.726], [4.154, 6.231, -2.726], [0.0, 0.0, -1.363], [8.308, 4.154, -1.363], [8.308, 8.308, -1.363], [4.154, 12.462, -1.363], [4.154, 4.154, -1.363], [4.154, 8.308, -1.363], [6.231, 0.0, 0.0], [6.231, 4.154, 0.0], [6.231, 8.308, 0.0], [2.077, 12.462, 0.0], [2.077, 4.154, 0.0], [2.077, 8.308, 0.0], [6.231, 10.385, 1.597], [6.231, 2.077, 1.597], [6.231, 6.231, 1.597], [2.077, 10.385, 1.597], [2.077, 2.077, 1.597], [2.077, 6.231, 1.597], [0.0, 10.385, 3.195], [8.308, 2.077, 3.195], [8.308, 6.231, 3.195], [4.154, 10.385, 3.195], [4.154, 2.077, 3.195], [4.154, 6.231, 3.195], [0.0, 0.0, 4.557], [8.308, 4.154, 4.557], [8.308, 8.308, 4.557], [4.154, 12.462, 4.557], [4.154, 4.154, 4.557], [4.154, 8.308, 4.557], [6.219, 0.06, 5.922], [6.224, 4.186, 5.926], [6.226, 8.274, 5.937], [2.089, 12.458, 5.904], [2.082, 4.134, 5.962], [2.085, 8.267, 5.951], [6.188, 10.404, 7.43], [2.143, 10.385, 7.483], [6.174, 2.142, 7.546], [2.127, 2.023, 7.544], [6.198, 6.221, 7.591], [2.091, 6.204, 7.593], [8.299, 1.917, 9.083], [8.283, 10.582, 9.057], [8.295, 6.233, 9.146], [4.149, 6.19, 9.231], [4.149, 2.014, 9.23], [4.208, 10.404, 9.212], [8.162, 8.5, 10.298], [0.147, 3.881, 10.432], [4.222, 8.26, 10.588], [4.105, 4.096, 10.594], [7.474, 0.094, 10.608], [4.987, 0.055, 10.586], [2.04, 11.074, 11.103], [1.958, 8.394, 11.876], [6.27, 3.735, 11.92], [6.319, 8.266, 11.984], [2.073, 4.173, 12.045], [0.076, 6.146, 12.203], [0.044, 12.103, 12.938], [4.082, 12.046, 12.92], [2.083, 0.666, 13.634], [4.129, 2.78, 13.842], [8.307, 2.726, 13.87], [6.137, 5.332, 13.807], [4.176, 9.096, 13.915], [8.245, 9.241, 13.96], [2.05, 4.016, 15.54], [2.087, 10.144, 15.646], [6.193, 10.205, 15.708], [6.222, 3.86, 15.694], [2.05, 7.814, 15.649], [6.211, 1.568, 15.673], [6.205, 7.884, 15.718], [2.076, 1.676, 15.763], [4.113, 12.156, 15.983], [0.01, 12.155, 15.994], [8.236, 5.93, 15.986], [4.168, 5.929, 15.989], [8.288, 9.057, 17.65], [8.277, 2.81, 17.656], [4.129, 9.053, 17.667], [4.151, 2.817, 17.653], [2.059, 11.063, 17.82], [2.052, 4.818, 17.784], [6.204, 11.089, 17.866], [6.207, 4.865, 17.82], [2.06, 0.912, 18.08], [2.052, 7.116, 18.002], [6.21, 0.926, 18.121], [6.208, 7.162, 18.084], [8.328, 12.016, 19.713], [8.298, 5.788, 19.702], [4.094, 12.02, 19.716], [4.12, 5.785, 19.702], [2.057, 9.628, 19.742], [2.057, 3.4, 19.711], [6.211, 9.595, 19.72], [6.21, 3.466, 19.737], [2.056, 0.905, 21.353], [2.056, 7.124, 21.359], [6.213, 1.076, 20.95], [6.209, 7.146, 21.305], [2.058, 11.058, 21.708], [2.056, 4.818, 21.666], [6.211, 11.191, 21.533], [6.211, 4.848, 21.68], [8.296, 2.844, 21.775], [8.281, 9.067, 21.774], [4.126, 2.844, 21.775], [4.141, 9.067, 21.779], [8.252, 12.153, 23.583], [8.311, 5.937, 23.466], [4.171, 12.153, 23.585], [4.109, 5.936, 23.465], [2.058, 1.752, 23.605], [2.055, 7.948, 23.638], [6.212, 1.719, 23.428], [6.211, 7.829, 23.642], [2.056, 4.066, 24.05], [2.056, 10.263, 23.994], [6.212, 4.013, 23.95], [6.212, 10.09, 23.585], [8.293, 2.716, 25.577], [8.288, 8.885, 25.615], [4.129, 2.716, 25.576], [4.134, 8.886, 25.616], [2.056, 0.418, 25.546], [2.057, 6.478, 25.568], [6.211, 0.757, 25.578], [6.21, 6.442, 25.597]]}}], "notes_on_the_results": {"notes": ["in cell 1 the two interfaces together are rich in the semiconductor's anions, as the search could choose among a face's endings and add atoms; a real contact with fewer to draw on could have another barrier", "at electron barriers under 0.17 eV the Fermi level is inside r²SCAN's own conduction band, whose electrons may hold the barrier up", "in its cell the two crystals have mixed, so the interface isn't abrupt: the barrier there is that of the mixed layer found, and not of the contact's own crystal and face, and the interface energy includes the heat of that reaction, as far as this thin cell and short search let it go", "the search could add or remove atoms at the chemical potentials given, as if from a reservoir, and the interface energy includes what that gained; had the two crystals been their only source, with pure elements left over or the alloy's proportions shifted, the same cells would give 0.65 J/m², or less if those elements reacted in turn", "along (001) this ordered alloy is a stack of pure planes, and the search tried only three of each face's four endings, so which parent compound's layer meets the contact, and a surplus of up to a plane, may come from that limit or from only a slight preference", "the calculated gap is 0.2 to 0.4 eV narrower than the measured one"]}, "run_times": ["structure search with the learned potential PET-MAD (198 atoms): 917 s on 16 vCPUs (AMD EPYC).", "r²SCAN relaxation in our DFT code (198 atoms): 177 s on 60 vCPUs (AMD EPYC).", "r²SCAN single point in our DFT code (198 atoms): 277 s on 60 vCPUs (AMD EPYC)."]}